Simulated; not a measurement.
{"case": "Tl in place of Ge or Si at the interface of Ge on Si(111)", "method": "The results below are calculated by density functional theory, and not measured. Each follows the name of its functional. The learned potential PET-MAD relaxed 137 starting structures. From its lowest and displacements of the best, r²SCAN in our DFT code (PAW, 500 eV, Gaussian smearing of 0.1 eV) relaxed 20 to 0.02 eV/Å on a shifted 3×3 k-mesh, and gave the listed sites' values on 9×9. The cell keeps the clean superlattice's size. HSE06, also in our DFT code, ran on the whole cell at r²SCAN's structures. Its value is its difference from r²SCAN on 3×3, added to r²SCAN's. Taking that on 2×2 instead moves the energies and shifts that are given by up to 0.01 eV. Band edges are the bulk crystal's in the same functional, placed in the cell by the potential at its atoms. A site has spin only where a moment is given. Nothing has spin–orbit coupling.", "check_against_measurements": "Eight partition energies, of B, P and As between Si or Ge and SiGe and of Be and Zn at junctions on GaAs and InP, were compared with values worked out from measured concentrations, after scaling to the measured alloy where that differed. r²SCAN had the preferred side right in all eight and missed them by 0.05 eV (root mean square), and HSE06 by 0.07 eV, against 0.12 eV for guessing no preference. Arsenic was tested only against Ge, and the values on Si are means over two ordered alloys, of which that with 25% Ge gave P no preference. No measurement tested the segregation energies to the interface itself, the shifts, the offsets, any interstitial, any other dopant or host, or any other sort of junction.", "numerical_checks": "In 13 cases at such junctions, r²SCAN single points in VASP came within 0.02 eV of our DFT code's for one segregation energy each and any shift, and a finer k-mesh moved those by up to 0.02 eV. A longer search found no lower site for that energy. In eight more, with Li, Na, Cu, Br, Tl, Pb, Sc and Cd, r²SCAN in VASP came within 0.03 eV.", "limits": "This is one ordered interface at 0 K, with one dopant atom in each cell. It has no steps, dislocations, vacancies, clusters or second phases, which can dominate a real sample, and nothing tests whether so much of the dopant would dissolve.", "interface": "Calculated figures here are r²SCAN's, unless another method is named. The cell is a coherent (111) superlattice of 28 Å of Si and 30 Å of Ge, in the diamond structure, at r²SCAN's lattice constant of Si (a = 5.444 Å). The Ge is compressed by 4.1% in the plane. The interfaces lie between bilayers. In r²SCAN the clean cell has a gap of only 0.11 eV on a k-mesh through Γ, so a small shift of the bands can move charge between the layers. The atoms and the period were relaxed in r²SCAN from the ideal lattice's sites. No intermixed or stepped interface was tried, and there are no dislocations.", "definitions": "The segregation energy is that of the cell with Tl on the lowest site found at the interface, less that with it on the lowest found in one side's interior, both in place of Ge or Si. It is negative where the dopant prefers the interface, which reaches from about 4.5 Å under the boundary to 3.3 Å over it. The boundary is the height at which Si, below, meets Ge. The energies in sites count from that lowest site at the interface. Every cell is neutral and has one dopant, so in an interior too the dopants form a sheet. Its carriers can pass to the other side, 1 to 2 nm away, so that reference isn't a bulk crystal's at a set Fermi level. The shift is the rise that the dopant gives to the bands of Ge against those of Si, from the electrostatic potential at each side's deep atoms, followed along its slope to the boundary. Only one of the cell's two interfaces is doped. An offset is the edge of Ge less that of Si. Tl was also tried as an interstitial, with DFT only where the potential put that near the lowest. Sites that replace different atoms are compared at the chemical potentials that the crystals Si and Ge set.", "warnings": ["There is no value at a lower density, so how far the results are from a lone dopant's is untested."], "dopant_density_in_1e14_per_cm2": 1.95, "segregation_energy_eV": {"from the interior of Si": {"r2SCAN": -0.32, "HSE06": -0.37}, "from the interior of Ge": {"r2SCAN": 0.05, "HSE06": 0.06}}, "band_offset_shift_eV": {"r2SCAN": null, "HSE06": null}, "lowest_site_at_the_interface": {"relaxed_in": "r2SCAN", "place": "the second atomic layer of Ge", "sort": "in place of Ge", "height_over_the_boundary_A": 2.3, "neighbours": "4 Ge at 2.54 to 2.56 Å", "replaces_atom": 77}, "partition_energy_eV": {"inside Ge less inside Si": {"r2SCAN": -0.37, "HSE06": -0.43}}, "band_offsets_eV": {"r2SCAN": {"clean": {"valence": 0.84, "conduction": 0.27}}, "HSE06": {"clean": {"valence": 0.95, "conduction": 0.35}}}, "sites": [{"relaxed_in": "r2SCAN", "place": "the interior of Si", "sort": "in place of Si", "height_over_the_boundary_A": -14.6, "neighbours": "4 Si at 2.52 to 2.54 Å", "replaces_atom": 33, "counts_as_the_interface": false, "energy_eV": {"r2SCAN": 0.32, "HSE06": 0.37}}, {"relaxed_in": "r2SCAN", "place": "the sixth atomic layer of Si", "sort": "in place of Si", "height_over_the_boundary_A": -8.3, "neighbours": "4 Si at 2.52 to 2.54 Å", "replaces_atom": 49, "counts_as_the_interface": false, "energy_eV": {"r2SCAN": 0.32}}, {"relaxed_in": "r2SCAN", "place": "the third atomic layer of Si", "sort": "in place of Si", "height_over_the_boundary_A": -4.3, "neighbours": "4 Si at 2.51 to 2.54 Å", "replaces_atom": 61, "counts_as_the_interface": true, "energy_eV": {"r2SCAN": 0.28}, "band_offset_shift_eV": {"r2SCAN": null}}, {"relaxed_in": "r2SCAN", "place": "the second atomic layer of Si", "sort": "in place of Si", "height_over_the_boundary_A": -2.1, "neighbours": "4 Si at 2.52 to 2.53 Å", "replaces_atom": 65, "counts_as_the_interface": true, "energy_eV": {"r2SCAN": 0.25}, "band_offset_shift_eV": {"r2SCAN": null}}, {"relaxed_in": "r2SCAN", "place": "the first atomic layer of Si", "sort": "in place of Si", "height_over_the_boundary_A": -1.2, "neighbours": "3 Si at 2.50 to 2.53 Å and 1 Ge at 2.57 Å", "replaces_atom": 69, "counts_as_the_interface": true, "energy_eV": {"r2SCAN": 0.17}, "band_offset_shift_eV": {"r2SCAN": null}}, {"relaxed_in": "r2SCAN", "place": "the first atomic layer of Ge", "sort": "in place of Ge", "height_over_the_boundary_A": 1.0, "neighbours": "1 Si at 2.50 Å and 3 Ge at 2.56 to 2.57 Å", "replaces_atom": 73, "counts_as_the_interface": true, "energy_eV": {"r2SCAN": 0.06, "HSE06": 0.06}, "band_offset_shift_eV": {"r2SCAN": null, "HSE06": null}}, {"relaxed_in": "r2SCAN", "place": "the second atomic layer of Ge", "sort": "in place of Ge", "height_over_the_boundary_A": 2.3, "neighbours": "4 Ge at 2.54 to 2.56 Å", "replaces_atom": 77, "counts_as_the_interface": true, "energy_eV": {"r2SCAN": 0.0, "HSE06": 0.0}, "band_offset_shift_eV": {"r2SCAN": null, "HSE06": null}}, {"relaxed_in": "r2SCAN", "place": "the interior of Ge", "sort": "in place of Ge", "height_over_the_boundary_A": 14.3, "neighbours": "4 Ge at 2.54 to 2.56 Å", "replaces_atom": 105, "counts_as_the_interface": false, "energy_eV": {"r2SCAN": -0.05, "HSE06": -0.06}}], "change_in_an_electrons_potential_energy": {"about": "In r²SCAN, with the dopant on that lowest site: the median over the other atoms in slices of 4 Å, against the deep atoms of Si.", "height_over_the_boundary_A": [-27, -22, -17, -14, -10, -6, -2, 2, 6, 10, 14, 18, 22, 26, 29], "eV": [-0.04, -0.03, -0.02, 0.0, 0.01, 0.04, 0.06, 0.02, 0.05, 0.02, -0.01, -0.03, -0.04, -0.04, -0.04]}, "why_null": ["For r²SCAN's shift, HSE06's shift and a shift in sites: the doped cell has a partly filled band or bent bands, so that the shift depends on where it's read."], "structures": {"about": "Cartesian positions in Å, both relaxed in r²SCAN. The doped one has the lowest site at the interface, and began from PET-MAD's relaxed structure. Atoms count from 1.", "cell": [[7.6995, 0.0, 0.0], [-3.8497, 6.668, 0.0], [0.0, 0.0, 58.1917]], "boundary_z": 27.82, "clean": ["Si 0.001 -0.001 0.702", "Si -1.924 3.333 0.703", "Si 3.851 0.000 0.702", "Si 1.926 3.333 0.702", "Si 0.001 2.222 1.483", "Si -1.924 5.556 1.483", "Si 3.851 2.222 1.483", "Si 1.926 5.556 1.483", "Si 0.001 2.222 3.841", "Si -1.924 5.556 3.841", "Si 3.850 2.222 3.841", "Si 1.925 5.556 3.841", "Si 1.926 1.111 4.627", "Si 0.001 4.445 4.627", "Si 5.775 1.111 4.627", "Si 3.850 4.445 4.627", "Si 1.925 1.111 6.984", "Si 0.000 4.445 6.984", "Si 5.774 1.111 6.983", "Si 3.850 4.445 6.983", "Si 0.000 0.000 7.769", "Si -1.925 3.334 7.769", "Si 3.850 0.000 7.769", "Si 1.925 3.334 7.769", "Si -0.001 0.000 10.125", "Si -1.926 3.334 10.125", "Si 3.849 0.000 10.125", "Si 1.924 3.334 10.125", "Si 0.000 2.223 10.910", "Si -1.925 5.557 10.911", "Si 3.849 2.223 10.911", "Si 1.924 5.557 10.911", "Si -0.001 2.223 13.267", "Si -1.926 5.557 13.267", "Si 3.848 2.223 13.267", "Si 1.924 5.557 13.267", "Si 1.924 1.112 14.052", "Si -0.001 4.446 14.052", "Si 5.774 1.112 14.052", "Si 3.849 4.446 14.052", "Si 1.923 1.112 16.409", "Si -0.002 4.446 16.409", "Si 5.773 1.112 16.409", "Si 3.848 4.446 16.409", "Si -0.001 0.001 17.194", "Si -1.926 3.335 17.194", "Si 3.848 0.001 17.194", "Si 1.923 3.335 17.194", "Si -0.002 0.001 19.551", "Si -1.927 3.335 19.551", "Si 3.848 0.001 19.551", "Si 1.923 3.335 19.551", "Si -0.002 2.224 20.336", "Si -1.927 5.558 20.336", "Si 3.848 2.224 20.336", "Si 1.923 5.558 20.336", "Si -0.003 2.224 22.693", "Si -1.928 5.558 22.693", "Si 3.847 2.224 22.693", "Si 1.922 5.558 22.693", "Si 1.922 1.113 23.478", "Si -0.002 4.447 23.478", "Si 5.772 1.113 23.478", "Si 3.847 4.447 23.478", "Si 1.922 1.113 25.837", "Si -0.003 4.447 25.837", "Si 5.772 1.113 25.837", "Si 3.847 4.447 25.837", "Si -0.003 0.001 26.617", "Si -1.927 3.335 26.617", "Si 3.847 0.002 26.617", "Si 1.922 3.335 26.617", "Ge -0.003 0.001 29.015", "Ge -1.927 3.336 29.015", "Ge 3.847 0.002 29.015", "Ge 1.922 3.335 29.015", "Ge -0.002 2.224 29.899", "Ge -1.927 5.558 29.899", "Ge 3.847 2.224 29.899", "Ge 1.922 5.558 29.899", "Ge -0.003 2.223 32.340", "Ge -1.928 5.557 32.340", "Ge 3.847 2.224 32.340", "Ge 1.922 5.558 32.340", "Ge 1.923 1.112 33.221", "Ge -0.002 4.446 33.221", "Ge 5.772 1.112 33.221", "Ge 3.847 4.446 33.221", "Ge 1.923 1.112 35.664", "Ge -0.002 4.446 35.665", "Ge 5.772 1.112 35.664", "Ge 3.847 4.446 35.664", "Ge -0.002 0.001 36.546", "Ge -1.927 3.335 36.546", "Ge 3.848 0.001 36.546", "Ge 1.923 3.334 36.546", "Ge -0.002 0.001 38.989", "Ge -1.926 3.334 38.990", "Ge 3.848 0.000 38.990", "Ge 1.924 3.334 38.990", "Ge -0.001 2.223 39.871", "Ge -1.926 5.557 39.871", "Ge 3.849 2.223 39.871", "Ge 1.924 5.557 39.871", "Ge -0.001 2.222 42.315", "Ge -1.926 5.557 42.315", "Ge 3.849 2.223 42.315", "Ge 1.924 5.556 42.315", "Ge 1.925 1.111 43.196", "Ge -0.001 4.445 43.196", "Ge 5.774 1.111 43.196", "Ge 3.849 4.445 43.196", "Ge 1.925 1.111 45.640", "Ge 0.000 4.445 45.640", "Ge 5.775 1.111 45.640", "Ge 3.850 4.445 45.640", "Ge 0.000 -0.001 46.521", "Ge -1.925 3.333 46.522", "Ge 3.850 -0.001 46.521", "Ge 1.925 3.334 46.522", "Ge 0.001 -0.001 48.965", "Ge -1.924 3.333 48.965", "Ge 3.850 -0.001 48.965", "Ge 1.925 3.333 48.965", "Ge 0.001 2.222 49.847", "Ge -1.924 5.556 49.847", "Ge 3.851 2.221 49.847", "Ge 1.926 5.556 49.847", "Ge 0.001 2.222 52.290", "Ge -1.924 5.556 52.290", "Ge 3.850 2.222 52.290", "Ge 1.926 5.556 52.290", "Ge 1.926 1.110 53.171", "Ge 0.001 4.444 53.171", "Ge 5.776 1.111 53.171", "Ge 3.851 4.444 53.171", "Ge 1.926 1.111 55.612", "Ge 0.001 4.445 55.612", "Ge 5.775 1.111 55.612", "Ge 3.851 4.445 55.612", "Ge 0.001 -0.001 56.497", "Ge -1.924 3.333 56.497", "Ge 3.851 -0.001 56.497", "Ge 1.926 3.333 56.497"], "doped": ["Si 0.005 -0.003 0.690", "Si -1.920 3.331 0.690", "Si 3.855 -0.003 0.691", "Si 1.930 3.331 0.690", "Si 0.005 2.220 1.465", "Si -1.920 5.554 1.465", "Si 3.855 2.220 1.466", "Si 1.930 5.554 1.465", "Si 0.005 2.220 3.819", "Si -1.920 5.554 3.819", "Si 3.855 2.220 3.819", "Si 1.930 5.554 3.819", "Si 1.930 1.109 4.600", "Si 0.005 4.443 4.600", "Si 5.780 1.109 4.600", "Si 3.855 4.443 4.599", "Si 1.930 1.109 6.952", "Si 0.005 4.443 6.952", "Si 5.779 1.109 6.952", "Si 3.855 4.443 6.951", "Si 0.005 -0.003 7.732", "Si -1.920 3.332 7.732", "Si 3.855 -0.003 7.733", "Si 1.930 3.331 7.732", "Si 0.004 -0.003 10.084", "Si -1.921 3.332 10.084", "Si 3.854 -0.003 10.086", "Si 1.930 3.332 10.084", "Si 0.005 2.220 10.863", "Si -1.920 5.554 10.866", "Si 3.855 2.220 10.866", "Si 1.930 5.554 10.866", "Si 0.004 2.220 13.214", "Si -1.921 5.554 13.219", "Si 3.854 2.221 13.218", "Si 1.929 5.554 13.219", "Si 1.928 1.109 13.997", "Si 0.004 4.441 13.997", "Si 5.780 1.110 13.997", "Si 3.854 4.443 14.002", "Si 1.927 1.110 16.349", "Si 0.003 4.441 16.349", "Si 5.779 1.110 16.349", "Si 3.853 4.443 16.355", "Si 0.003 -0.001 17.134", "Si -1.921 3.331 17.135", "Si 3.853 -0.003 17.120", "Si 1.927 3.331 17.134", "Si 0.003 0.000 19.488", "Si -1.921 3.331 19.489", "Si 3.853 -0.003 19.469", "Si 1.926 3.331 19.488", "Si 0.003 2.220 20.277", "Si -1.917 5.558 20.259", "Si 3.852 2.214 20.259", "Si 1.923 5.557 20.260", "Si 0.002 2.221 22.634", "Si -1.914 5.559 22.610", "Si 3.852 2.211 22.610", "Si 1.922 5.559 22.611", "Si 1.930 1.108 23.412", "Si 0.004 4.447 23.412", "Si 5.774 1.108 23.412", "Si 3.855 4.442 23.352", "Si 1.929 1.108 25.774", "Si 0.000 4.448 25.773", "Si 5.771 1.109 25.774", "Si 3.853 4.442 25.688", "Si -0.001 -0.028 26.515", "Si -1.944 3.344 26.523", "Si 3.850 -0.002 26.568", "Si 1.948 3.347 26.516", "Ge -0.003 -0.076 28.890", "Ge -1.969 3.361 28.900", "Ge 3.840 0.004 28.976", "Ge 1.992 3.370 28.891", "Tl 0.015 2.214 30.045", "Ge -1.941 5.545 29.863", "Ge 3.857 2.239 29.862", "Ge 1.920 5.556 29.873", "Ge 0.000 2.223 32.585", "Ge -1.931 5.556 32.326", "Ge 3.847 2.225 32.326", "Ge 1.924 5.556 32.334", "Ge 1.961 1.090 33.290", "Ge -0.006 4.488 33.290", "Ge 5.735 1.093 33.290", "Ge 3.847 4.444 33.224", "Ge 1.958 1.091 35.727", "Ge -0.005 4.482 35.727", "Ge 5.740 1.094 35.728", "Ge 3.845 4.446 35.675", "Ge -0.002 0.001 36.564", "Ge -1.931 3.336 36.567", "Ge 3.849 -0.001 36.677", "Ge 1.921 3.333 36.564", "Ge -0.001 -0.003 39.010", "Ge -1.930 3.336 39.012", "Ge 3.849 -0.001 39.093", "Ge 1.925 3.335 39.010", "Ge -0.003 2.223 39.890", "Ge -1.940 5.550 39.918", "Ge 3.847 2.237 39.917", "Ge 1.936 5.549 39.917", "Ge -0.001 2.222 42.333", "Ge -1.933 5.552 42.354", "Ge 3.849 2.230 42.354", "Ge 1.933 5.551 42.353", "Ge 1.922 1.112 43.221", "Ge -0.001 4.443 43.220", "Ge 5.775 1.111 43.220", "Ge 3.849 4.444 43.249", "Ge 1.924 1.111 45.660", "Ge 0.001 4.443 45.660", "Ge 5.776 1.110 45.660", "Ge 3.851 4.444 45.681", "Ge 0.000 0.002 46.546", "Ge -1.921 3.331 46.546", "Ge 3.850 -0.001 46.537", "Ge 1.922 3.331 46.546", "Ge 0.002 0.000 48.983", "Ge -1.921 3.331 48.983", "Ge 3.852 -0.002 48.977", "Ge 1.925 3.331 48.983", "Ge 0.002 2.221 49.865", "Ge -1.922 5.555 49.858", "Ge 3.852 2.220 49.858", "Ge 1.926 5.555 49.858", "Ge 0.003 2.220 52.301", "Ge -1.921 5.554 52.296", "Ge 3.853 2.220 52.296", "Ge 1.928 5.555 52.296", "Ge 1.929 1.108 53.175", "Ge 0.003 4.444 53.175", "Ge 5.777 1.108 53.175", "Ge 3.853 4.443 53.172", "Ge 1.929 1.109 55.610", "Ge 0.004 4.443 55.610", "Ge 5.778 1.109 55.610", "Ge 3.854 4.443 55.608", "Ge 0.004 -0.003 56.489", "Ge -1.921 3.331 56.489", "Ge 3.854 -0.003 56.491", "Ge 1.929 3.331 56.489"]}, "run_times": ["r²SCAN relaxation in our DFT code, 21 runs (144 atoms): 101 to 344 s each on 16 vCPUs (AMD EPYC, Intel Xeon).", "search of the dopant's sites with the learned potential PET-MAD (144 atoms): 327 s on 16 vCPUs (Intel Xeon).", "r²SCAN single point in our DFT code, 20 runs (2 to 144 atoms): 4 to 332 s each on 16 vCPUs (AMD EPYC).", "r²SCAN single point in our DFT code, 9 runs (144 atoms): 250 to 469 s each on 32 vCPUs (AMD EPYC).", "HSE06 single point in our DFT code (144 atoms): 297 s on 60 vCPUs (Intel Xeon).", "HSE06 single point in our DFT code, 4 runs (144 atoms): 200 to 254 s each on 32 vCPUs (AMD EPYC).", "HSE06 single point in our DFT code, 7 runs (2 to 144 atoms): 5 to 183 s each on 16 vCPUs (AMD EPYC).", "r²SCAN band edges of a bulk crystal in our DFT code, 4 runs (2 atoms): 3 to 5 s each on 16 vCPUs (AMD EPYC).", "HSE06 band edges of a bulk crystal in our DFT code, 2 runs (2 atoms): 6 to 8 s each on 16 vCPUs (AMD EPYC)."]}